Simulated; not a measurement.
{"formula": "K3LaNd2Te6", "space_group": "C2/m", "property": "effective masses", "method": {"name": "r²SCAN+rVV10 without spin–orbit coupling or phonons, as the bare bands' conductivity masses, averaged over each edge's carriers at 300 K", "program": "Our DFT code and BoltzTraP2 26.3.1", "known_error": "We have no test with 4f electrons in the core, and in our tests against HSE06 with spin–orbit coupling, r²SCAN's mean masses were 8% off for the electrons of 12 semiconductors and 13% off for the holes of nine, which were mostly too light."}, "notes": ["A carrier's mass is the harmonic mean over directions.", "The distance to the next band is the least at one k-point, among the states within 0.1 eV of the edge.", "Spin–orbit coupling on its heavy atoms can change the masses markedly.", "Real 4f levels, which are left out, can lie within the gap, and then take the place of a band edge.", "Spin–orbit coupling splits a degenerate valence top, and can make the holes' density-of-states mass lighter.", "Coordinates of k are in the reciprocal axes of the conventional cell.", "The remaining notes are on the crystal's structure and ground state.", "Nd is calculated as trivalent, with its 4f electrons held in the core, so their moment and levels are left out. Its PAW file is pslibrary's, regenerated with an added f projector that was set by agreement with VASP.", "The gap in r²SCAN+rVV10 is typically 20 to 30% too narrow, by our tests.", "With spin–orbit coupling a gap in r²SCAN+rVV10 is usually too narrow, so it needn't be nearer the real one than the gap without.", "The ground state's values with spin–orbit coupling are our DFT code's without it, plus the changes that VASP finds in r²SCAN, since our DFT code can't add it with our PAW files that hold 4f electrons in the core."], "caution": "The crystal's structure or ground state is in some doubt; see the notes after the results.", "values": {"electron_mass_mₑ": 0.52, "electron_masses_by_direction_mₑ": {"along b": 0.45, "along a": 0.46, "normal to the ab plane": 0.69}, "electron_density_of_states_mass_mₑ": 1.3, "effective_density_of_conduction_states_at_300_K_per_cm3": 3.8e+19, "conduction_bottom_at": "zone-boundary point k = (0, 1, 0)", "distance_to_the_next_conduction_band_eV": 0.21, "hole_mass_mₑ": 0.62, "hole_masses_by_direction_mₑ": {"along b": 0.46, "along a": 0.46, "normal to the ab plane": 2.1}, "hole_density_of_states_mass_mₑ": 1.1, "effective_density_of_valence_states_at_300_K_per_cm3": 3.1e+19, "valence_top_at": "Γ", "distance_to_the_next_valence_band_eV": 0.0}, "structure": {"cell": {"a": 7.997, "b": 13.851, "c": 8.528, "beta": 108.22}, "sites": [["K", "2a", 0, 0, 0], ["K", "4g", 0, 0.3344, 0], ["La", "2d", 0, 0.5, 0.5], ["Nd", "4h", 0, 0.1668, 0.5], ["Te", "4i", 0.2356, 0, 0.719], ["Te", "8j", 0.2418, 0.3314, 0.7193]], "relaxed_in": "r²SCAN+rVV10", "starting_structure": "a calculated one from the Alexandria database"}, "ground_state": {"method": "r²SCAN+rVV10", "program": "our DFT code", "energy_above_hull_meV_per_atom": 0, "magnetic_order_without_4f_moments": "none"}, "notes_on_the_results": {"notes": ["Two bands meet at the valence top, to within 5 meV.", "The remaining notes are on the crystal's structure and ground state.", "The ground state's band edges weren't searched for again with spin–orbit coupling, so its gap with that may be too wide."]}, "run_times": {"this_property": ["Our DFT code, r²SCAN+rVV10 single point with band energies, 6 runs (12 atoms, 3×3×3 k-mesh): from 12 s (bands at 265 k-points) to 44 s (bands at 320 k-points) on 16 vCPUs, summing to 2.8 min.", "BoltzTraP2, band interpolation and Boltzmann transport (12 atoms, 6 bands, 800 irreducible k-points): 16 s on 4 vCPUs (AMD EPYC).", "Together these used 46 vCPU-minutes."]}}